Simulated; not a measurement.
{"step": "cyclo[CH(SiI2)CHCHCHCH]* → cyclo[CH(SiI)CHCHCHCH]* + I*", "face": "NbSi₂(10-12)", "about": "Part of a network of reactions for the thermal atomic layer deposition of NbSi2 on itself. The slab was cut from the crystal at rev-vdW-DF2's lattice (a = 4.810, c = 6.607 Å), and is 7.6 Å thick, with its lowest 52% of atoms held and Si outermost. In rev-vdW-DF2 it had the lowest surface energy, by only 1 to 3%, of 24 endings of 6 low-index faces that aren't polar, each in its smallest cell, at chemical potentials midway between those of the film's equilibria with its two neighbouring solids. In rev-vdW-DF2's tests of this slab with Cl, CO and an adatom, a finer k-mesh than the energies' moved an energy of adsorption by up to 0.006 eV (0.5%), a wider cell (where the site was the same) by 0.01 eV (1.0%), and more held layers by 0.03 eV (2.5%), where the percentages are of those energies' mean size.", "method": "Plane-wave PAW DFT in our DFT code. rev-vdW-DF2 made the structures and vibrations, from starts that learned potentials proposed, and r²SCAN+rVV10, optB88-vdW and RPBE are single points on those structures. optB88-vdW is close kin to rev-vdW-DF2, so their agreement shows little, and RPBE has no dispersion, so it binds large fragments too weakly. A star marks what is adsorbed. Each fragment is alone in its cell on a clean face, where a film that grows is crowded and rough. Energies are electronic, with no zero-point energy unless they say so. The slab is Nb27Si60, with its lowest 45 atoms held, in a cell of 1.53 nm² by 25 Å, with a dipole correction. Its k-mesh is 2×2 shifted for structures and 3×3 shifted for energies, which are extrapolated from a Gaussian smearing of 0.2 eV. Each energy had a search for lower electronic states. rev-vdW-DF2's also tested for a magnet, and the other methods have spin only where it found one. Wavenumbers are with the slab held still, so by the reduced mass the stretch of a bond to one of its atoms is too low, by up to about half where that atom is much the lighter. Reactants and products are each at their lowest found, and apart, from runs that aren't among those timed here. Atoms count as bonded within 1.22 times the sum of their covalent radii plus 0.1 Å, and hollows of different stacking aren't told apart.", "search": "The learned potential PET-MAD began 18 scans and 40 guesses with the bonds half made, and refined the lowest, which it also tried at 24 other places. Another learned potential climbed from 32 copies of the lowest tops. DFT tried 4 of the lowest paths, and a lower one may exist. Moves between sites and conformers are taken to be faster than the step. One calculator jumped between all these structures, which is the likely cause of any warning on its trajectory's energy.", "known_errors": ["Against 15 barriers of small molecules on Ru, Rh, Ir and NiAl, derived from measurements (three are those of functionals that match molecular beams, one of them RPBE), the mean absolute error was 0.41 eV (46% of the mean size) in rev-vdW-DF2, 0.50 (55%) in r²SCAN+rVV10, 0.35 (39%) in optB88-vdW and 0.16 (18%) in RPBE. On average rev-vdW-DF2 put the 7 from the gas 0.56 eV (77%) too low, the 5 splittings on the surface 0.29 eV (31%) too low and the 3 recombinations 0.28 eV (22%) too high. In rev-vdW-DF2, 29 differences between them of over 0.2 eV (0.87 on average) were 58% off, and 86% had the right sign. So rev-vdW-DF2 missed our pass mark (0.2 eV and 25%, with differences under 50% off and 85% right in sign). RPBE met it. Trends between faces are barely tested. No measured case had a halogen, a precursor or a large ligand, or was on Mo or a silicide.", "A random 162 steps were searched again on PET-MAD alone, about three times as hard and from another seed. In rev-vdW-DF2 its top was over 0.1 eV lower (about 14% of a typical barrier) in 24, and that much higher in 11. Only 10 of the lower ones were converged saddles that lead to the products, and those were at most 0.5 eV lower.", "As a test of the program alone, VASP made r²SCAN+rVV10 single points on the same structures for 1099 steps of smaller fragments without spin. Its barriers differed from our DFT code's by a mean 0.004 eV (0.6% of their mean size), and by at most 0.03."], "outcome": "The top is a saddle that was converged on DFT's forces, with a negative curvature along its mode. DFT relaxations from its two sides gave the structures before and after it. Those could stop at 0.05 eV/Å, so either may be a shelf and no true minimum. The I–Si distance is already 3.22 Å in the minimum before this saddle, as such a bond is stretched in the reactant too.", "top_above_the_reactants_eV": {"rev-vdW-DF2": 0.19, "r²SCAN+rVV10": 0.18, "optB88-vdW": 0.15, "RPBE": 0.08, "range": "0.11 eV, 73% of their mean size (0.04 eV without RPBE)"}, "reaction_energy_eV": {"rev-vdW-DF2": -0.22, "r²SCAN+rVV10": -0.3, "optB88-vdW": -0.27, "RPBE": -0.51, "range": "0.29 eV, 89% of their mean size (0.08 eV without RPBE)", "signs": "agree"}, "rates": {"about": "By transition-state theory, at kT/h over the highest in free energy of the top and the two sides, with no tunnelling, diffusion or count of equivalent paths. Where two fragments meet, a constant is per site, and is to be multiplied by both coverages. The adsorbate's atoms vibrate harmonically on a rigid slab, with imaginary modes and those under 50 cm⁻¹ raised to that, which understates the entropy of what is loosely bound.", "°C": [200, 300, 400], "forward": {"rev-vdW-DF2_zero_point_change_to_the_top_eV": 0.0, "rev-vdW-DF2_prefactor_over_the_top_at_300_°C_per_s": "1.3e+12", "log10_rate_constant_per_s": {"rev-vdW-DF2": [10.1, 10.4, 10.7], "r²SCAN+rVV10": [10.2, 10.5, 10.8], "optB88-vdW": [10.6, 10.9, 11.1], "RPBE": [11.3, 11.4, 11.5], "range": [1.2, 1.0, 0.8], "range_without_RPBE": [0.5, 0.5, 0.4]}}, "backward": {"rev-vdW-DF2_zero_point_change_to_the_top_eV": 0.0, "rev-vdW-DF2_prefactor_over_the_top_at_300_°C_per_s": "1.7e+12", "log10_rate_constant_per_s": {"rev-vdW-DF2": [7.8, 8.6, 9.1], "r²SCAN+rVV10": [7.1, 8.0, 8.7], "optB88-vdW": [7.8, 8.6, 9.1], "RPBE": [6.0, 7.1, 7.9], "range": [1.8, 1.5, 1.2], "range_without_RPBE": [0.7, 0.6, 0.4]}}}, "in_rev-vdW-DF2": {"apart": {"cyclo[CH(SiI2)CHCHCHCH]*": "I to 1 Nb and 1 Si (×2); Si to 2 Nb and 2 Si; C to 1 Si (×2); C to 1 Nb", "I*": "I to 1 Nb and 1 Si", "cyclo[CH(SiI)CHCHCHCH]*": "I to 1 Si; Si to 2 Nb and 2 Si; C to 1 Si (×2); C to 1 Nb (×2)"}, "along_the_path": {"before": {"eV_against_the_top_on_the_structures_mesh": -0.18, "parting_I1–Si2_Å": 3.22, "bonded": "I to 1 Nb and 1 Si (×2); Si to 2 Nb and 2 Si; C to 1 Si (×2); C to 1 Nb"}, "top": {"eV_against_the_top_on_the_structures_mesh": 0.0, "parting_I1–Si2_Å": 3.84, "bonded": "I to 1 Si; Si to 2 Nb and 2 Si; I to 1 Nb and 1 Si; C to 1 Si (×2); C to 1 Nb"}, "after": {"eV_against_the_top_on_the_structures_mesh": -0.02, "parting_I1–Si2_Å": 4.14, "bonded": "I to 1 Si; Si to 2 Nb and 2 Si; I to 1 Nb and 1 Si; C to 1 Si (×2); C to 1 Nb"}}, "at_the_top": {"bonds_to_the_slab_Å": {"I1–Si(s)": [2.59], "Si2–Nb(s)": [2.54, 2.63], "Si2–Si(s)": [2.76, 2.79], "I3–Si(s)": [3.07], "I3–Nb(s)": [3.09], "C6–Si(s)": [1.97], "C10–Nb(s)": [2.77], "C12–Si(s)": [1.96]}, "own_bonds_Å": {"Si2–I3": 2.64, "Si2–C4": 1.92, "C4–C6": 1.54, "C6–C8": 1.5, "C8–C10": 1.37, "C4–C12": 1.55, "C10–C12": 1.5}, "bader_charge_e": -1.87, "bader_charges_e": {"I1": -0.43, "Si2": 0.69, "I3": -0.37, "C4": -0.6, "C6": -0.54, "C8": -0.13, "C10": -0.13, "C12": -0.57}, "work_function_eV": {"clean": 4.98, "with_it": 4.48}, "d_band_centre_of_the_bonded_atoms_when_clean_eV": 0.62, "largest_move_of_a_slab_atom_Å": 0.21, "wavenumbers_cm-1": "15i 34 46 61 98 109 133 140 188 227 245 305 313 376 490 585 640 709 744 757 856 866 900 950 967 991 1008 1056 1078 1138 1213 1219 1292 1493 2949 2968 2991 3093 3120", "structure_Å": "I1 0.00 0.00 2.04; Si2 -0.09 -3.68 0.96; I3 2.00 -4.62 2.28; C4 -1.51 -4.32 2.08; H5 -1.37 -4.05 3.14; C6 -1.62 -5.85 1.87; H7 -1.16 -6.46 2.66; C8 -3.09 -6.08 1.65; H9 -3.56 -7.06 1.73; C10 -3.75 -4.90 1.43; H11 -4.83 -4.79 1.33; C12 -2.81 -3.74 1.49; H13 -3.20 -2.87 2.06; Si(s) 0.82 0.31 -0.40; Nb(s) -0.07 -2.24 -1.12; Nb(s) 1.34 -5.13 -0.70; Si(s) -2.47 -3.16 -0.34; Si(s) 2.30 -2.61 -0.02; Si(s) -0.96 -6.36 0.09; Nb(s) -3.34 -5.84 -1.14"}}, "doubts": ["Some of these results are doubtful; see the notes after them."], "notes_on_the_results": {"doubts": ["cyclo[CH(SiI2)CHCHCHCH]* is 0.14 eV higher in rev-vdW-DF2 in the lowest pose found with no bond past the usual limit."]}, "run_times": ["a search for a fragment's poses with the learned potential PET-MAD (100 atoms): 926 s on 16 vCPUs (Intel Xeon).", "a search for a step's saddles with the learned potential PET-MAD (100 atoms): 918 s on 16 vCPUs (AMD EPYC).", "rev-vdW-DF2 search for a saddle and its ends in our DFT code, with the learned potential PET-MAD choosing the steps, 6 runs (100 atoms): 184 to 953 s each on 16 vCPUs (AMD EPYC, Intel Xeon).", "rev-vdW-DF2 relaxation of a slab in our DFT code (87 atoms): 33 s on 16 vCPUs (AMD EPYC).", "rev-vdW-DF2 single point on a slab in our DFT code, with a search for lower electronic states, 3 runs (87 to 100 atoms): 16 to 491 s each on 16 vCPUs (AMD EPYC, Intel Xeon).", "r²SCAN+rVV10 single point on a slab in our DFT code, with a search for lower electronic states, 2 runs (87 to 100 atoms): 89 to 245 s each on 16 vCPUs (AMD EPYC, Intel Xeon).", "optB88-vdW single point on a slab in our DFT code, with a search for lower electronic states, 2 runs (87 to 100 atoms): 48 to 71 s each on 16 vCPUs (AMD EPYC).", "RPBE single point on a slab in our DFT code, with a search for lower electronic states, 2 runs (87 to 100 atoms): 24 to 36 s each on 16 vCPUs (AMD EPYC).", "searches for saddles and their ends with a learned potential, and not DFT (100 atoms): 19 s on one shared H100.", "rev-vdW-DF2 force constants of an adsorbate by finite differences in our DFT code, 3 runs (100 atoms): 424 to 1,699 s each on 16 vCPUs (AMD EPYC, Intel Xeon)."]}